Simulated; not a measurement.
{"formula": "Sr2RhAg", "space_group": "Amm2", "property": "relaxed structure and formation energy", "method": {"name": "r²SCAN", "program": "dft", "known_error": "On alloys and other crystals with few anions or none in our tests, it missed measured formation enthalpies by 0.05 eV per atom and volumes by 1.5% on average. Its competing phases and elements may have used any of our builds. Put on one zero, their energies agreed within 0.13 meV per atom in nine of ten, but about one magnetic run in fifty ended in another state."}, "notes": ["A learned potential took the relaxation's first steps, and DFT finished it. No distortion of lower symmetry was looked for, except any that an order of spins or orbitals brings, so the crystal may be unstable against one.", "The hull is built from a list of measured and predicted phases of these elements, in the same method. Most of those were relaxed by a learned potential and then loosely by DFT, which in a few left the potential's cell as it was.", "In our tests the cohesive energies of 22 transition metals missed by 0.4 eV per atom on average, and a compound carries its elements' errors in proportion.", "The states at the Fermi level are averaged over about 0.1 eV.", "A label such as Sr1 counts that element's sites, in the structure's order.", "The formation energy is relative to fcc Sr (ferromagnetic in r²SCAN, unlike the real metal; the moments lower that metal by about 8 meV per Sr atom), fcc Rh and fcc Ag."], "values": {"formation_energy_eV_per_atom": -0.22, "energy_above_hull_meV_per_atom": 48, "cohesive_energy_eV_per_atom": 3.19, "band_gap_eV": 0.0, "states_at_fermi_level_per_eV_per_atom": 0.26, "unenhanced_sommerfeld_coefficient_mJ_per_K2_per_mol_of_atoms": 0.6, "density_g_per_cm3": 5.7, "volume_Å3_per_atom": 28.12, "magnetic_order": "none", "dimensions_of_bonding": 3, "is_polar": true, "nearest_neighbours_Å": {"Rh–Ag": 2.71, "Sr–Ag": 3.18, "Sr–Rh": 3.21}, "neighbours": {"Sr1": "3 Rh (2 at 3.21 and 1 at 3.32 Å), 4 Ag at 3.27 Å and 6 Sr (2 at 3.90 and 4 at 4.02 Å)", "Sr2": "3 Ag (2 at 3.18 and 1 at 3.35 Å), 4 Rh at 3.26 Å and 6 Sr (2 at 3.90 and 4 at 4.02 Å)", "Rh": "2 Ag at 2.71 Å (113° apart) and 7 Sr (2 at 3.21, 4 at 3.26 and 1 at 3.32 Å)", "Ag": "2 Rh at 2.71 Å (113° apart) and 7 Sr (2 at 3.18, 4 at 3.27 and 1 at 3.35 Å)"}, "lowest_mixture_of_other_formulas": [{"formula": "SrAg", "space_group": "Pnma", "share_of_atoms": 0.417, "formation_energy_eV_per_atom": -0.289, "structure_is_from": "the Materials Project"}, {"formula": "Sr5Rh2Ag", "space_group": "I4/mcm", "share_of_atoms": 0.333, "formation_energy_eV_per_atom": -0.232, "structure_is_by_analogy": true}, {"formula": "SrRh2", "space_group": "Fd-3m", "share_of_atoms": 0.25, "formation_energy_eV_per_atom": -0.278, "structure_is_from": "the Materials Project"}], "energy_above_that_mixture_meV_per_atom": 48}, "structure": {"cell": {"a": 4.532, "b": 4.382, "c": 11.329}, "sites": [["Sr", "2a", 0, 0, 0], ["Sr", "2b", 0.5, 0, 0.2802], ["Rh", "2a", 0, 0, 0.7073], ["Ag", "2b", 0.5, 0, 0.5762]], "relaxed_in": "r²SCAN", "before_relaxation": {"source": "a calculated one from the Alexandria database", "space_group": "Amm2", "cell": {"a": 4.559, "b": 4.391, "c": 11.427}, "sites": [["Sr", "2a", 0, 0, 0], ["Sr", "2b", 0.5, 0, 0.2803], ["Rh", "2a", 0, 0, 0.7102], ["Ag", "2b", 0.5, 0, 0.5742]]}}, "notes_on_the_results": {"notes": ["Another structure of this formula, one built by analogy with a form of Mg₂RhAg, in space group Fm-3m, lies 60 meV per atom above the crystal.", "No lower state came from starting with parallel or opposed spins.", "It has no gap, as the valence and conduction bands overlap, by at least 0.26 eV."]}, "run_times": {"relaxation_and_ground_state": ["The learned potential PET-MAD, first guess at the structure, which DFT may not use (4 atoms): 11 s on 4 vCPUs (AMD EPYC).", "r²SCAN single point, 9 runs: from 10 s (4 atoms, 288 k-points, light settings) to 52 s (8 atoms, 144 k-points, spin-polarised, light settings) on 4 vCPUs, summing to 4.2 min.", "r²SCAN relaxation (4 atoms, 320 k-points, 5 steps): 15 s on 4 vCPUs (AMD EPYC).", "r²SCAN relaxation (4 atoms, 1,944 k-points, 6 steps): 26 s on 16 vCPUs (Intel Xeon).", "r²SCAN single point with band energies, 3 runs (4 atoms, 420 k-points): from 9 s (bands at 8 k-points) to 20 s (bands at 35 k-points) on 4 vCPUs, summing to 47 s.", "r²SCAN single point with band energies (4 atoms, 420 k-points, bands at 1,075 k-points): 10 s on 16 vCPUs (Intel Xeon).", "Together these used 31 vCPU-minutes."]}}